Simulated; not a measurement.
{"formula": "Mg3Ta2O8", "space_group": "Cmce", "property": "spin–orbit splittings at the band edges", "method": {"name": "r²SCAN with spin–orbit coupling", "program": "dft", "known_error": "In our tests on 11 semiconductors with no atom heavier than tellurium, r²SCAN's split-off energies were typically 5% under the measured ones (in Carrier and Wei, arXiv:cond-mat/0403409), while its gaps are usually too narrow, and its spin splittings have had only one test against measurement (Sakano et al., arXiv:1205.3005)."}, "notes": ["The bands, and so the gap, were made self-consistent with spin–orbit coupling, with no atom moved.", "The crystal has an inversion, which with time reversal keeps every level twofold, so no band's spins are split.", "The remaining notes are on the crystal's structure and ground state.", "In a wide-gap oxide of Ti, V, Nb, Ta, Mo or W, the gap in r²SCAN is typically 0 to 15% below the measured edge of absorption, by our tests."], "caution": "The crystal's structure or ground state is in some doubt; see the notes after the results.", "structure": {"cell": {"a": 6.126, "b": 11.873, "c": 8.571}, "sites": [["Mg", "4a", 0, 0, 0], ["Mg", "8e", 0.25, 0.1309, 0.25], ["Ta", "8f", 0, 0.1246, 0.6175], ["O", "8f", 0, 0.0003, 0.2428], ["O", "8f", 0, 0.2431, 0.232], ["O", "16g", 0.2421, 0.116, 0.4913]], "relaxed_in": "r²SCAN", "starting_structure": "a guess, made by putting other elements into another crystal's structure, and relaxing or resizing it with learned potentials"}, "values": {"r²SCAN_gap_without_the_coupling_eV": 5.38, "r²SCAN_gap_with_the_coupling_eV": 5.38, "valence_top_at": "Γ", "conduction_bottom_at": "Γ", "valence_spin_splitting_meV": 0, "valence_spin_splitting_coefficient_α_eV_Å": 0, "conduction_spin_splitting_meV": 0, "conduction_spin_splitting_coefficient_α_eV_Å": 0}, "ground_state": {"method": "r²SCAN", "program": "dft", "energy_above_hull_meV_per_atom": 77, "magnetic_order": "none"}, "notes_on_the_results": {"notes": ["Without the coupling, neither edge is a threefold level that lies clear of the other bands, so no split-off energy is given.", "The remaining notes are on the crystal's structure and ground state.", "Another structure of this formula, one built by analogy with a form of Zn₃Ta₂O₈, in space group C2/c, lies 20 meV per atom below the crystal."]}, "run_times": {"this_property": ["r²SCAN+SOC single point with band energies (26 atoms, 45 k-points, with a search for the band edges over many further k-points): 21 s on 16 vCPUs (AMD EPYC)."]}}